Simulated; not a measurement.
{"formula": "Sr2ZnN2", "space_group": "I4/mmm", "property": "point defect", "of": {"defect": "Sr on Zn's site"}, "method": {"name": "r²SCAN supercell at one k-point, searched from several starting structures in PBEsol, corrected for its size, and set against HSE06's band edges", "program": "VASP 6.6.1, with our DFT code for the band edges and the permittivity, and pydefect 0.10.1 for the correction", "known_error": "This sort of defect wasn't checked systematically, but donors' levels deeper than 0.1 eV were 0.4 eV from measured ones on average, and anion vacancies' 0.6 eV; formation energies were 0.5 eV off for Schottky and Frenkel pairs, nearly all in halides, and a like calculation of neutral oxygen vacancies was 0.8 eV off."}, "notes": ["Charges from +2 to −2 were calculated, in a supercell of 60 atoms whose images lie 10.9 Å apart. There, at one mean-value k-point, away from Γ, VASP relaxed twelve defect structures with PBEsol, and then, with r²SCAN, the best at each charge that the defect held. A relaxation stops, often at its first step in the second functional, once it is predicted to gain under 4 meV more in the first or 8 meV in the second, and that gain is counted. One that runs out of steps may have up to 50 meV left. The size correction (after Kumagai and Oba) uses a static permittivity of 15.4.", "An electron that might trap itself beside it wasn't sought. Only the nearest neighbours are listed, so longer bonds may be left out.", "The remaining notes are on the crystal's structure and ground state.", "The gap in r²SCAN is typically 20 to 30% too narrow, by our tests."], "caution": "Some of these results are doubtful; see the notes after them.", "values": {"host_band_gap_eV": 1.67, "stable_charges": [1, 0], "transition_levels": [{"charges": "+1/0", "above_valence_band_eV": 0.55, "below_conduction_band_eV": 1.12}], "formation_energy_with_fermi_level_at_valence_band_top_eV": {"+1": 1.74, "0": 2.29, "-1": 4.12, "-2": 6.39}, "formation_energy_with_fermi_level_in_mid_gap_eV": 2.29, "growth_for_these_energies": {"favours_the_defect": "most", "chemical_potentials_from_elements_at_0_K_eV": {"Sr": -0.51, "Zn": -0.54}, "in_equilibrium_with": ["N₂ gas at 1000 K and 1 bar", "solid Sr₂N from the Materials Project"]}, "opposite_growth": {"chemical_potentials_from_elements_at_0_K_eV": {"Sr": -0.69, "Zn": -0.18}, "in_equilibrium_with": ["N₂ gas at 1000 K and 1 bar", "solid Sr₄Zn₅₁ from the Materials Project"], "adds_to_formation_energy_eV": 0.54}, "unpaired_electrons": {"+1": 1, "0": 0}, "capture_of_a_carrier": {"charge_before": 1, "captures": "electron", "zero_phonon_line_eV": 1.12, "relaxation_energy_eV": 0.39, "mean_phonon_energy_meV": 48, "huang_rhys_factor": 8.1, "classical_barrier_to_nonradiative_capture_eV": 0.34, "emission_peak_if_radiative_eV": 0.73, "emission_width_at_300_K_eV": 0.38}}, "structure": {"cell": {"a": 3.853, "c": 12.773}, "sites": [["Sr", "4e", 0, 0, 0.3415], ["Zn", "2a", 0, 0, 0], ["N", "4e", 0, 0, 0.1425]], "relaxed_in": "r²SCAN", "starting_structure": "a measured one from the Crystallography Open Database"}, "ground_state": {"method": "r²SCAN", "program": "our DFT code", "energy_above_hull_meV_per_atom": 0, "magnetic_order": "none"}, "notes_on_the_results": {"notes": ["Aligned by the mean electrostatic potential, HSE06's valence-band top lies 0.50 eV below r²SCAN's, and its conduction-band bottom 0.04 eV above r²SCAN's, whose gap is 1.13 eV with the supercell's settings. Unless it is said below, a deep level stays put while those edges move, so its depth changes by that edge's shift.", "No negative state was found to be stable in the gap (though the crossing (0/−1) lies only 0.15 eV inside the conduction band).", "At a charge of 0, it has 2 N at 2.29 Å, where Zn had 2 N at 1.82 Å, and lies 0.9 Å off the site. At a charge of +1, with one unpaired electron and 74% of the atoms' spin on two N, it has 2 N at 2.23 Å, where Zn had 2 N at 1.82 Å, and lies 0.8 Å off the site.", "At a charge of −2 it or the atoms near it can rearrange, but the best such structure that was found misses being stable by 0.75 eV where it comes nearest: it has 2 N at 2.33 Å, where Zn had 2 N at 1.82 Å, and lies 0.5 Å off the site.", "At a charge of +1 the defect can capture an electron from the conduction-band bottom, which frees 1.12 eV. The atoms then move, by 1.6 amu^½ Å in mass-weighted distance, and give 0.39 eV to phonons, so the emission peaks at 0.73 eV. Of that relaxation, 0.21 eV is the correction for the cell's size, mostly for the ions' polarisation beyond it. The motion and its forces are only those within the cell. By the forces that set off that motion, the phonons' mean energy is 48 meV, and so the Huang–Rhys factor is 8.1. That makes the band 0.32 eV wide at half its height in the cold, and 0.38 eV at 300 K. The two states' parabolas cross 0.34 eV up, which is the classical barrier to capture without light. Any error in HSE06's gap passes into these energies. Stiff modes rule the phonons' mean energy, so the Huang–Rhys factor is a lower bound. In our tests in GaN, this method's emission peaks were 0.15 to 0.9 eV too low.", "N₂ is taken as no richer than at 1000 K and 1 bar, and all else is at 0 K. The supercell's shape and volume were held, and the strain around this Sr reaches its images, so the formation energies may be too high or too low."]}, "run_times": {"this_property": ["Our DFT code, r²SCAN single point (5 atoms, 100 k-points): 5 s on 4 vCPUs (AMD EPYC).", "Our DFT code, HSE06 single point with band energies (5 atoms, 147 k-points, bands at 3 k-points): 39 s on 16 vCPUs (AMD EPYC).", "Our DFT code, r²SCAN single point with band energies (5 atoms, 243 k-points, bands at 4 k-points): 7 s on 4 vCPUs (AMD EPYC).", "Our DFT code, r²SCAN DFPT Γ-point phonons, permittivity and Born charges with their ground state (5 atoms, 243 k-points, further k-points of its own for the field's response): 18 s on 16 vCPUs (AMD EPYC).", "pydefect, finite-size charge corrections, 16 runs: 2 to 4 s each on 4 vCPUs, summing to 45 s.", "Its runs, timed or not, include those on the perfect crystal, and any on an element, but not those behind its hull of competing phases."]}}